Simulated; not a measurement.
{"formula": "Pd3In2Sb", "space_group": "Cmcm", "property": "orbital make-up of the electronic states", "method": {"name": "r²SCAN, with Löwdin's projections of the states", "program": "our DFT code", "known_error": "In our tests on 61 crystals, our DFT code and VASP agreed within 0.05 eV on a centre and 1 point on a share nine times in ten, but another choice of orbitals often changes a share by 10 to 60% of itself, and typically moves a centre by 0.1 eV, or by 0.3 for an early metal's d and 0.7 for a metal's p."}, "notes": ["Our DFT code projects the states on free atoms' orbitals, made orthogonal by Löwdin's method, and our own script averages over energy, so counts and shares are approximate.", "A shell's centre is the mean energy of the middle 80% of its filled states, over all its element's atoms, and its marks are the means around their 10% and 90% points. Its count includes its share of the bonds, so a formally empty shell has one too.", "Energies are from the Fermi level, and states are counted down to −12 eV, or −17 for In 5s, In 5p, Sb 5s and Sb 5p. A shell may have gaps between its marks, so its centre is a mean and needn't be a level. Weight in a distant band can pull a mark far out, and the centre too.", "Densities of states are of both spins, and are converged to about 5%, except beside narrow peaks and in dips. Those at the Fermi level are averaged over about 0.1 eV, so beside a steep edge they take in its tail.", "The rest of the states lies in shells that aren't named, such as most elements' outer s, or in no orbital, as between the atoms. Most metals' empty p shells aren't projected on, so their neighbours' counts and shares take in part of that weight.", "These states are calculated without spin–orbit coupling, which would split In 5p and Sb 5p."], "values": {"filled_shells": {"Pd 4d": {"electrons_per_atom": 9.3, "centre_eV": -3.35, "lower_mark_eV": -5.0, "upper_mark_eV": -2.1}, "In 5s": {"electrons_per_atom": 1.3, "centre_eV": -5.45, "lower_mark_eV": -7.4, "upper_mark_eV": -1.4}, "In 5p": {"electrons_per_atom": 1.8, "centre_eV": -3.15, "lower_mark_eV": -7.0, "upper_mark_eV": -0.5}, "Sb 5s": {"electrons_per_atom": 1.6, "centre_eV": -9.61, "lower_mark_eV": -10.9, "upper_mark_eV": -3.1}, "Sb 5p": {"electrons_per_atom": 3.2, "centre_eV": -3.47, "lower_mark_eV": -5.9, "upper_mark_eV": -0.5}}, "states_at_the_fermi_level_per_eV_per_atom": 0.43, "mean_states_per_eV_per_atom_in_ranges_from_the_fermi_level": {"−1.5 to 0 eV": 0.38, "−0.3 to 0 eV": 0.42, "0 to 0.3 eV": 0.41, "0 to 1.5 eV": 0.35}, "shares_at_the_fermi_level_percent": {"In 5p": 32, "Pd 4d": 29, "Sb 5p": 26, "In 5s": 6, "Sb 5s": 2, "the rest": 6}, "states_at_the_fermi_level_per_eV_per_atom_of_its_element": {"Pd 4d": 0.25, "In 5s": 0.076, "In 5p": 0.41, "Sb 5s": 0.059, "Sb 5p": 0.66}}, "structure": {"cell": {"a": 12.316, "b": 7.037, "c": 5.599}, "sites": [["Pd", "4a", 0, 0, 0], ["Pd", "8e", 0.3403, 0, 0], ["In", "8g", 0.1722, 0.1616, 0.25], ["Sb", "4c", 0, 0.6764, 0.25]], "relaxed_in": "r²SCAN", "starting_structure": "a calculated one from the Alexandria database"}, "ground_state": {"method": "r²SCAN", "program": "our DFT code", "energy_above_hull_meV_per_atom": 23, "magnetic_order": "none"}, "notes_on_the_results": {"notes": ["Within 1.5 eV of the Fermi level the density of states, per eV and atom and averaged over about 0.1 eV, is highest (0.46) at −0.05 eV. Within 1.5 eV of the Fermi level it is lowest (0.26) at +0.90 eV."]}, "run_times": {"this_property": ["Our DFT code, r²SCAN single point with density of states (12 atoms, 252 k-points, 1,452-point k-mesh for the density of states): 45 s on 16 vCPUs (AMD EPYC)."]}}